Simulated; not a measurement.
{"formula": "RbLiPbCl4", "space_group": "P2_1/m", "property": "effective masses", "method": {"name": "r²SCAN+rVV10 without spin–orbit coupling or phonons, as the bare bands' conductivity masses, averaged over each edge's carriers at 300 K", "program": "The DFT code and BoltzTraP2 26.3.1", "known_error": "Without spin–orbit coupling, masses in compounds of Tl, Pb, Bi, Po or At can be far off, and in our tests on two lead chalcogenides were about four times the measured ones or more."}, "notes": ["A carrier's mass is the harmonic mean over directions.", "The distance to the next band is the least at one k-point, among the states within 0.1 eV of the edge.", "Spin–orbit coupling on its heavy atoms can change the masses markedly.", "Coordinates of k are in the reciprocal axes of the conventional cell.", "The remaining notes are on the crystal's structure and ground state.", "Without spin–orbit coupling, the gap in r²SCAN+rVV10 of a halide of Tl or Pb is typically about 10% too narrow.", "With spin–orbit coupling a gap in r²SCAN+rVV10 is usually too narrow, so it needn't be nearer the real one than the gap without."], "structure": {"cell": {"a": 6.638, "b": 6.803, "c": 8.874, "beta": 109.5}, "sites": [["Rb", "2e", 0.2357, 0.25, 0.4353], ["Li", "2e", 0.7185, 0.25, 0.8116], ["Pb", "2e", 0.2724, 0.25, 0.9461], ["Cl", "2e", 0.9186, 0.25, 0.6472], ["Cl", "2e", 0.9268, 0.25, 0.0752], ["Cl", "4f", 0.48, 0.5052, 0.7736]], "relaxed_in": "r²SCAN+rVV10", "starting_structure": "a calculated one from the Alexandria database"}, "values": {"electron_mass_mₑ": 1.6, "electron_masses_by_direction_mₑ": {"along b": 0.77, "at 4° from c": 2.6, "at 4° from the normal to the bc plane": 6.0}, "electron_density_of_states_mass_mₑ": 3.3, "effective_density_of_conduction_states_at_300_K_per_cm3": 1.5e+20, "conduction_bottom_at": "near k = (0.5, 0.34, 0)", "distance_to_the_next_conduction_band_eV": 0.01, "hole_mass_mₑ": 2.8, "hole_masses_by_direction_mₑ": {"along b": 1.9, "at 9° from [101]": 2.5, "at 8° from [10−1]": 8.1}, "hole_density_of_states_mass_mₑ": 4.6, "effective_density_of_valence_states_at_300_K_per_cm3": 2.4e+20, "valence_top_at": "near k = (0.01, 0.35, 0.48)", "distance_to_the_next_valence_band_eV": 0.0}, "ground_state": {"method": "r²SCAN+rVV10", "program": "dft", "energy_above_hull_meV_per_atom": 37, "magnetic_order": "none"}, "run_times": {"this_property": ["r²SCAN+rVV10 single point with band energies, 6 runs (14 atoms, 24 k-points): from 7 s (bands at 253 k-points) to 15 s (bands at 223 k-points) on 16 vCPUs, summing to 67 s.", "r²SCAN+rVV10 single point with band energies (14 atoms, 24 k-points, bands at 2 k-points): 5 s on 4 vCPUs (AMD EPYC).", "BoltzTraP2, band interpolation and Boltzmann transport (14 atoms, 7 bands, 760 irreducible k-points): 27 s on 4 vCPUs (Intel Xeon).", "Together these used 20 vCPU-minutes."]}}